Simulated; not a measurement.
{"formula": "Mg3Pd", "space_group": "P6_3cm", "property": "electron–phonon coupling and superconductivity", "method": {"name": "Harmonic phonons and their coupling to the electrons by linear response in r²SCAN, without spin–orbit coupling, and then the isotropic Eliashberg equations, with an assumed μ* of 0.13, the conventional value (arXiv:cond-mat/9604124), which we take at the phonons' root mean square energy", "program": "dft", "known_error": "In our tests on 39 superconductors it gave 0.3 to 5.5 times the measured transition temperature, and typically 1.3 times, on 20 its λ was typically 1.5 times the value inferred from experiment, and a few metals that hardly superconduct, or don't, got transitions of up to 12 K."}, "notes": ["The mesh of phonons stands for a supercell 16 Å wide. The electrons' smearing of 0.4 eV, with which the phonons were calculated, can hide a weak charge-density wave. For the sums over the Fermi surface, the phonons and their coupling were interpolated onto a much denser mesh.", "A transition temperature of zero means that none was found down to 0.1 K."], "values": {"electron_phonon_coupling_lambda": 0.35, "lambda_by_the_element_that_moves": {"Mg": 0.22, "Pd": 0.13}, "three_lowest_branches_share_of_lambda_percent": 21, "most_strongly_coupled_share_of_the_zone_that_gives_half_of_lambda_percent": 45, "superconducting_temperature_K": 0.0, "superconducting_temperature_at_other_mu_star_K": {"0.10": 0.19, "0.16": 0}, "superconducting_temperature_anisotropic_K": 0.0, "sommerfeld_coefficient_with_phonon_enhancement_mJ_per_K2_per_mol_of_formula_units": 5.4, "states_of_both_spins_at_fermi_level_per_eV_per_atom": 0.42, "plasma_energy_eV": 5.4, "root_mean_square_fermi_speed_1e6_m_per_s": 0.72, "coupling_weighted_logarithmic_mean_phonon_energy_meV": 12, "coupling_weighted_root_mean_square_phonon_energy_meV": 19, "lambda_times_mean_square_phonon_energy_meV2": 120, "phonon_energy_below_which_half_of_lambda_lies_meV": 12, "highest_phonon_energy_meV": 39}, "structure": {"cell": {"a": 7.957, "c": 8.398}, "sites": [["Mg", "2a", 0, 0, 0], ["Mg", "4b", "1/3", "2/3", 0.1222], ["Mg", "6c", 0.2795, 0, 0.243], ["Mg", "6c", 0.3771, 0, 0.9003], ["Pd", "6c", 0.3279, 0, 0.5721]], "relaxed_in": "r²SCAN", "starting_structure": "a measured one from the Crystallography Open Database"}, "ground_state": {"method": "r²SCAN", "program": "dft", "energy_above_hull_meV_per_atom": 3, "magnetic_order": "none"}, "notes_on_the_results": {"notes": ["With an eighth of the points on the mesh for the Fermi surface, λ comes out within 1%. The full mesh's density of states is within 3% of the converged one. The phonons' own mesh wasn't refined."]}, "run_times": {"this_property": ["r²SCAN single point (24 atoms, 3×3×3 k-mesh): 17 s on 4 vCPUs (AMD EPYC).", "r²SCAN single point (24 atoms, 294 k-points): 18 s on 16 vCPUs (AMD EPYC).", "r²SCAN relaxation, 2 runs (24 atoms, 4 steps): 19 s (5×5×5 k-mesh) and 24 s (294 k-points) on 16 vCPUs (AMD EPYC).", "r²SCAN DFPT electron–phonon coupling with its ground state, Boltzmann resistivity and Eliashberg equations (24 atoms, 4×4×4 k-mesh, 2×2×2 q-mesh, 10×10×10 fine k- and q-mesh): 27 min on 60 vCPUs (Intel Xeon).", "Together these used 27 vCPU-hours."]}}